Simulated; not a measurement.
{"formula": "OsP2", "space_group": "Pnnm", "property": "the gap in a hybrid made for molecules, with unscreened exchange at long range", "method": {"name": "a long-range corrected hybrid, starting from the crystal as relaxed in r²SCAN", "program": "dft", "settings": {"hybrid": "LC-wPBE"}, "run_in": "LC-ωPBE", "as_run": ["The DFT code calculated the crystal as relaxed in r²SCAN, with no atom moved, in LC-ωPBE, which has no exact exchange at short range and 100% at long range, on PBE."], "in_general": "CAM-B3LYP (Yanai et al., 2004) and LC-ωPBE (Vydrov and Scuseria, 2006) lack a crystal's screening. Spin–orbit coupling and zero-point motion are left out. Allowing for those, in our tests CAM-B3LYP's gaps were 1 to 3 eV too wide in semiconductors and main-group oxides, and LC-ωPBE's 4 to 5, reaching 5 and 7 with partly filled d shells. CAM-B3LYP was within about 1 eV in alkali halides and alkaline-earth fluorides. The DFT code gives the levels and the moments. Our own scripts find the band edges, taking levels between the k-mesh's points from a like hybrid of shorter range."}, "notes": ["The DFT code calculated the crystal as relaxed in r²SCAN, with no atom moved, in LC-ωPBE, which has no exact exchange at short range and 100% at long range, on PBE."], "structure": {"cell": {"a": 5.101, "b": 5.909, "c": 2.943}, "sites": [["Os", "2a", 0, 0, 0], ["P", "4g", 0.1633, 0.3729, 0]], "relaxed_in": "r²SCAN", "starting_structure": "a measured one from the Crystallography Open Database"}, "values": {"band_gap_by_LC-ωPBE_in_eV": 5.64}, "notes_on_the_results": {"notes": ["Band gap (LC-ωPBE): 5.64 eV, indirect, from a point near k = (0.48, 0.5, 0.14) to a point near k = (0, 0, 0.15). The least direct gap is 6.00 eV, at Γ. r²SCAN's own gap is 0.90 eV, from a point near k = (0, 0.37, 0.19) to a point near k = (0, 0, 0.15), and its least direct gap is 1.20 eV. Here k is in the reciprocal axes of the conventional cell."]}, "run_times": {"this_calculation": ["LC-ωPBE single point (6 atoms, 250 k-points): 26 s on 16 vCPUs (Intel Xeon).", "The DFT code, double-range-separated hybrid single point with band energies (6 atoms, 250 k-points, bands at 11 k-points): 3.1 min on 16 vCPUs (Intel Xeon).", "Together these used 56 vCPU-minutes."]}}